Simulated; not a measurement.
{"formula": "FeBPO4(OH)2", "space_group": "P3_221", "property": "a calculation that gave no result", "of": {"calculation": "magnetocrystalline anisotropy", "settings": {"functional": "r2SCAN", "self-consistent": false}}, "method": {"name": "magnetocrystalline anisotropy, for the crystal as relaxed in r²SCAN+U (U = 2.5 eV on Fe)", "program": "dft"}, "notes": ["The remaining notes are on the crystal's structure and ground state.", "In our tests on oxides, the gap in r²SCAN with a U missed measured ones by 0.5 eV on average, and was about as often too wide as too narrow.", "r²SCAN+U can choose the wrong magnetic order, or give one to a crystal that really has none."], "caution": "The crystal's structure or ground state is in some doubt; see the notes after the results.", "structure": {"cell": {"a": 7.461, "c": 12.905}, "sites": [["Fe", "3a", 0.1298, 0, "2/3"], ["Fe", "3b", 0.2472, 0, "1/6"], ["H", "6c", 0.0213, 0.6219, 0.7275], ["H", "6c", 0.2832, 0.5872, 0.9249], ["B", "6c", 0.246, 0.5531, 0.4596], ["P", "6c", 0.0822, 0.328, 0.0982], ["O", "6c", 0.0229, 0.224, 0.665], ["O", "6c", 0.0518, 0.4606, 0.5176], ["O", "6c", 0.0769, 0.8678, 0.5113], ["O", "6c", 0.1534, 0.7486, 0.7219], ["O", "6c", 0.2066, 0.5735, 0.8614], ["O", "6c", 0.2462, 0.719, 0.3949]], "relaxed_in": "r²SCAN+U (U = 2.5 eV on Fe)", "starting_structure": "a measured one from the Crystallography Open Database"}, "ground_state": {"method": "r²SCAN+U", "program": "dft", "energy_above_hull_meV_per_atom": 0, "magnetic_order": "ferromagnetic", "kind_of_order_is_decided_in_this_method": false}, "notes_on_the_results": {"notes": ["The anisotropy is not settled, since the spins' response to spin–orbit coupling comes out unstable. An unstable response may be the method's fault, or the calculated collinear order may be no minimum.", "The remaining notes are on the crystal's structure and ground state.", "The magnetic order is undecided, since the lowest states are too close to rank with confidence."]}, "run_times": {"this_calculation": ["r²SCAN single point with force-theorem magnetic anisotropy, stopped by an error, 3 runs (66 atoms, 18 k-points, spin-polarised): 3.1 to 6.6 min each on 16 vCPUs (AMD EPYC), summing to 13 min."]}}